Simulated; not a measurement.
{"formula": "Fr2GdAgCl6", "space_group": "Fm-3m", "property": "relaxed structure and formation energy", "method": {"name": "r²SCAN+rVV10", "program": "dft", "known_error": "On compounds with a large volume per atom in our tests, it missed measured formation enthalpies by 0.06 eV per atom and volumes by 1.7% on average."}, "notes": ["DFT took every step of the relaxation. No distortion of lower symmetry was looked for, except any that an order of spins or orbitals brings, so the crystal may be unstable against one.", "The values with spin–orbit coupling rest on a further run, with no atom moved and the spins started along c. All the others leave it out.", "The hull is built from a list of measured and predicted phases of these elements, in the same method. Most of those were relaxed by a learned potential and then loosely by DFT, which in a few left the potential's cell as it was.", "Our list of phases has no other structure of this formula, so none was compared.", "Nearly all the compounds of Fr from which the hull is built are copies of like elements' compounds, so a missing competing phase is likelier than usual.", "Francium has no stable isotope, so this crystal is radioactive.", "The gap of a halide in r²SCAN+rVV10 is typically 25 to 35% too narrow, by our tests.", "With spin–orbit coupling a gap in r²SCAN+rVV10 is usually too narrow, so it needn't be nearer the real one than the gap without.", "r²SCAN+rVV10 can choose the wrong magnetic order, or give one to a crystal that really has none."], "caution": "Some of these results are doubtful; see the notes after them.", "structure": {"cell": {"a": 10.72}, "sites": [["Fr", "8c", 0.25, 0.25, 0.25], ["Ag", "4a", 0, 0, 0], ["Gd", "4b", 0.5, 0.5, 0.5], ["Cl", "24e", 0.2526, 0, 0]], "relaxed_in": "r²SCAN+rVV10", "before_relaxation": {"source": "a guess, made by putting other elements into another crystal's structure, with its cell estimated from like compounds, by learned potentials and a fit to DFT's volumes", "space_group": "Fm-3m", "cell": {"a": 10.882}, "sites": [["Fr", "8c", 0.25, 0.25, 0.25], ["Ag", "4a", 0, 0, 0], ["Gd", "4b", 0.5, 0.5, 0.5], ["Cl", "24e", 0.2529, 0, 0]]}}, "values": {"formation_energy_eV_per_atom": -2.193, "energy_above_hull_meV_per_atom": 0, "band_gap_eV": 3.19, "gap_is_direct": false, "least_direct_gap_eV": 3.24, "density_g_per_cm3": 4.98, "volume_Å3_per_atom": 30.8, "magnetic_order": "ferromagnetic", "kind_of_order_is_decided_in_this_method": false, "net_moment_μB_per_formula_unit": 7.0, "formation_energy_with_spin_orbit_eV_per_atom": -2.192, "band_gap_with_spin_orbit_eV": 3.0, "dimensions_of_bonding": 3, "is_polar": false, "nearest_neighbours_Å": {"Gd–Cl": 2.65, "Ag–Cl": 2.71, "Fr–Cl": 3.79}, "neighbours": {"Fr": "12 Cl at 3.79 Å [FrCl₁₂ cuboctahedron]", "Ag": "6 Cl at 2.71 Å [AgCl₆ octahedron]", "Gd": "6 Cl at 2.65 Å [GdCl₆ octahedron]", "Cl": "1 Gd at 2.65 Å, 1 Ag at 2.71 Å and 4 Fr at 3.79 Å"}, "lowest_mixture_of_other_formulas": [{"formula": "Fr2GdCl5", "space_group": "Pnma", "share_of_atoms": 0.8, "formation_energy_eV_per_atom": -2.547, "structure_is_by_analogy": true}, {"formula": "AgCl", "space_group": "Fm-3m", "share_of_atoms": 0.2, "formation_energy_eV_per_atom": -0.673, "structure_is_from": "the Materials Project"}], "energy_above_that_mixture_meV_per_atom": -21}, "notes_on_the_results": {"notes": ["Another state ties with parallel spins, which are shown by convention.", "Through its 6 Cl, Ag shares corners with 6 Gd. Through its 6 Cl, Gd shares corners with 6 Ag. That count leaves out Fr.", "The formation energy is relative to bcc Fr (a calculated form, as the solid has never been made), fcc Ag, ferromagnetic hcp Gd and Cl₂ molecules.", "The relaxed crystal is itself among the listed phases, one built by analogy with a form of Cs₂AgGdCl₆.", "The magnetic order is undecided, since the lowest states are too close to rank with confidence. The spins lie 7.6 Å or more apart and hardly couple, so they would be paramagnetic at all but the lowest temperatures.", "The band gap runs from the top of the valence bands at L in the majority spin to the bottom of the conduction bands at Γ in the other. The least direct gap within one spin lies at L."]}, "run_times": {"relaxation_and_ground_state": ["r²SCAN+rVV10 single point, 5 runs (10 atoms, spin-polarised): from 31 s (3×3×3 k-mesh, light settings) to 79 s (3×3×3 k-mesh) on 4 vCPUs (Intel Xeon), summing to 4.3 min.", "r²SCAN+rVV10 single point, 3 runs (20 atoms, spin-polarised): from 23 s (32 k-points, light settings) to 43 s (64 k-points) on 16 vCPUs (Intel Xeon), summing to 96 s.", "r²SCAN+rVV10 relaxation (10 atoms, 3×3×3 k-mesh, spin-polarised, 5 steps): 95 s on 4 vCPUs (AMD EPYC).", "r²SCAN+rVV10 single point with band energies (10 atoms, 128 k-points, bands at 20 k-points, spin-polarised): 28 s on 16 vCPUs (Intel Xeon).", "r²SCAN+rVV10 single point with band energies, 2 runs (10 atoms, spin-polarised): 52 s (3×3×3 k-mesh, bands at 10 k-points) and 60 s (128 k-points, bands at 5 k-points) on 4 vCPUs (Intel Xeon).", "r²SCAN+rVV10+SOC single point with band energies, 2 runs (10 atoms, 3×3×3 k-mesh): 59 s (bands at 10 k-points) and 3.2 min (with a search for the band edges over many further k-points) on 16 vCPUs.", "Together these used 2.2 vCPU-hours."]}}